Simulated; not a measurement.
{"formula": "TiCoIn", "space_group": "Cmcm", "property": "magnetocrystalline anisotropy and orbital moments", "method": {"name": "r²SCAN with spin–orbit coupling, in the projected form, by second variation, summed by tetrahedra", "program": "dft", "known_error": "On 20 ferromagnetic metals in our tests, given their measured structures and orders, it had the measured easy direction for 16 and the anisotropy constant within a factor of two for 10, but another order can reverse its sign. r²SCAN has no unique form for spins that can tilt. On 60 random magnets with small cells, in the DFT code but with smearing, older PAW data and coarser k-meshes, the spin–orbit part in its multicollinear form, which we trust less, differed from the projected form's by a median of 21%, and had the other sign for 6. In the projected form, second variation came within 10% of self-consistent runs for 56 of the 58 of those that had both."}, "notes": ["In the calculated order, spins are opposed in all of the Co–Co pairs at 2.52 Å and in none at 3.05 Å. The real crystal's pattern can be another.", "The anisotropy is for 0 K, and includes the dipolar energy. We haven't tested the orbital moments against measurements.", "The remaining notes are on the crystal's structure and ground state.", "r²SCAN puts the magnetic metals Cr, Fe and Co too low in energy beside many of their compounds, so one that has been made can seem unstable, most of all where that element is among its competing phases.", "r²SCAN can give a metal moments that are too large, or that the real one lacks, and can choose the wrong order."], "caution": "Some of these results are doubtful; see the notes after them.", "values": {"anisotropy_constant_MJ_per_m3": 0.012, "anisotropy_energy_meV_per_magnetic_atom": 0.0037, "easy_axis": "a", "hard_axis": "b", "direction_is_clear_of_the_k_point_error": false, "orbital_moments_μB": {"spins along a": {"Ti": -0.003, "Co": 0.033}, "spins along c": {"Ti": 0.004, "Co": 0.036}}}, "structure": {"cell": {"a": 3.045, "b": 16.75, "c": 3.976}, "sites": [["Ti", "4c", 0, 0.0726, 0.25], ["Co", "4c", 0, 0.4538, 0.25], ["In", "4c", 0, 0.3027, 0.25]], "relaxed_in": "r²SCAN", "starting_structure": "a calculated one from the Alexandria database"}, "ground_state": {"method": "r²SCAN", "program": "dft", "energy_above_hull_meV_per_atom": 140, "magnetic_order": "antiferromagnetic"}, "notes_on_the_results": {"notes": ["Spin–orbit coupling is added to the collinear state by second variation. In r²SCAN the spin moments within atomic spheres are Ti ±0.14, Co ±0.92 μB.", "The easiest direction comes out as a. Spins along c cost 0.0037 meV per magnetic atom more, and along b, the hardest, 0.0427. The barrier between the first two is K = 0.012 MJ/m³, to within about 0.059 from the k-points and how they are summed. K is too near its error, so which direction is easier isn't settled.", "In meV per magnetic atom, the energy along c less that along a is made of −0.0039 from spin–orbit coupling in second variation with smearing, +0.0004 from removing the smearing and +0.0072 from the dipolar fields between the atoms (without a sample's shape). Half the change in each element's spin–orbit energy is Ti −0.0031, Co +0.0099, In −0.0121. That splits what two elements cause together equally between them, and would add up to the first part if second order were exact.", "Orbital moments are means over a site's atoms, projected on orthogonalised (Löwdin) atomic orbitals, in second variation, and positive where parallel to the atom's spin.", "The elements' parts nearly cancel, so second variation may be far off a self-consistent result.", "The dipolar part is summed over the spin density of the run without spin–orbit coupling. It leaves out each atom's field on itself, taking an atom to be all the points that lie nearest to it. With touching spheres as the atoms, it would be +0.0063 meV per magnetic atom, in place of +0.0072.", "In its projected form, r²SCAN sees the spin density only along the direction that is being tested, so a tilt of the spins away from that direction has no exchange field.", "The finest k-mesh has 10,800 points. The directions' energies are summed on it by tetrahedra, which have no smearing but converge more slowly with the k-mesh. The density, the spin and orbital moments and the elements' shares have a Gaussian smearing of 0.1 eV. The PAW data and the cutoff, of 561 eV, are the defaults of the DFT code."]}, "run_times": {"this_property": ["r²SCAN single point (6 atoms, 400 k-points, spin-polarised): 64 s on 4 vCPUs (Intel Xeon).", "NumPy and SciPy, dipolar sum over the spin density: 6 s on 4 vCPUs (Intel Xeon).", "r²SCAN single point with force-theorem magnetic anisotropy, continued from the converged state, 2 runs (6 atoms, 400 k-points, spin-polarised): 8.0 min (3,200-point k-mesh for the non-self-consistent bands) and 18 min (10,800-point k-mesh for the non-self-consistent bands) on 4 vCPUs (Intel Xeon).", "Together these used 1.8 vCPU-hours."]}}